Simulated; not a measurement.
{"formula": "ZnFeRhO4", "space_group": "Imma", "property": "band gap", "method": {"name": "HSE06, without phonons or spin–orbit coupling", "program": "dft", "known_error": "In our tests on 44 magnetic insulators of 3d metals, HSE06 missed the measured gap, mostly an edge of absorption, by 0.7 eV on average, and was usually too wide."}, "notes": ["Whether the gap is direct is judged in the zone of the magnetic cell, which is twice as large as the crystal's primitive cell and folds its bands.", "The remaining notes are on the crystal's structure and ground state.", "r²SCAN+U can choose the wrong magnetic order, or give one to a crystal that really has none."], "structure": {"cell": {"a": 5.958, "b": 6.068, "c": 8.411}, "sites": [["Zn", "4e", 0, 0.25, 0.6312], ["Fe", "4c", 0.25, 0.25, 0.25], ["Rh", "4a", 0, 0, 0], ["O", "8h", 0, 0.0227, 0.2439], ["O", "8i", 0.2309, 0.25, 0.0084]], "relaxed_in": "r²SCAN+U (U = 2.5 eV on Fe)", "starting_structure": "a calculated one, made by putting other elements into a structure from the Materials Project or the Crystallography Open Database and relaxing it with the learned potential PET-OMat"}, "values": {"band_gap_eV": 2.31, "gap_type": "indirect, but nearly direct", "least_direct_gap_eV": 2.32, "sizes_of_the_largest_moments_within_atomic_spheres_μB": {"Fe": 4.06, "O": 0.19}}, "ground_state": {"method": "r²SCAN+U", "program": "dft", "energy_above_hull_meV_per_atom": 0, "band_gap_eV": 1.14, "magnetic_order": "antiferromagnetic"}, "run_times": {"this_property": ["HSE06 single point with band energies (28 atoms, 24 k-points, bands at 4 k-points, spin-polarised): 91 s on 16 vCPUs (AMD EPYC)."]}}